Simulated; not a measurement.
{"formula": "URu2Si2", "space_group": "I4/mmm", "property": "relaxed structure and ground state", "method": {"name": "SCAN", "program": "VASP 6.6.1", "in_general": "The crystal is relaxed with density functional theory in VASP, a plane-wave PAW code, using SCAN, a meta-GGA functional, with spin. DFT starts from a learned potential's guess (PET-MAD or PET-OMat) where that lies near the starting structure, and from the starting structure too where the guess goes far. A few collinear magnetic orders are tried wherever a moment survives, and the relaxation keeps the starting symmetry unless such an order lowers it. All this is at 0 K, for perfectly ordered crystals, without zero-point energy, spin–orbit coupling, a Hubbard U or long-range dispersion forces. VASP gives the energies, forces and stresses, and our own optimiser moves the atoms and the cell, with the stress corrected for the finite cutoff.", "caveats": ["The moments on uranium are the spins alone, without the orbital moment, which opposes the spin and is usually as large or larger. The real moments on uranium, and their order, may be quite different, and in many such metals they vanish.", "Spin–orbit coupling, which is left out, splits the 5f bands of uranium, and DFT can miss strong correlation in them, so the real states at the Fermi level may be quite different.", "In our first four compounds of uranium, SCAN in VASP lay unusually far from r²SCAN, by 0.6 to 0.9 eV per U and 3 to 5% in volume. We haven't checked whether that comes from the functional or from its PAW file, which was made for PBE."]}, "notes": ["The moments on uranium are the spins alone, without the orbital moment, which opposes the spin and is usually as large or larger. The real moments on uranium, and their order, may be quite different, and in many such metals they vanish.", "Uranium has no stable isotope, so this crystal is radioactive."], "caution": "Some of these results are doubtful; see the notes after them.", "structure": {"cell": {"a": 4.149, "c": 9.471}, "sites": [["U", "2a", 0, 0, 0], ["Ru", "4d", 0, 0.5, 0.25], ["Si", "4e", 0, 0, 0.3702]], "relaxed_in": "SCAN", "starting_structure": "a measured one from the Crystallography Open Database", "before_relaxation": {"space_group": "I4/mmm", "cell": {"a": 4.13, "c": 9.6}, "sites": [["U", "2a", 0, 0, 0], ["Ru", "4d", 0, 0.5, 0.25], ["Si", "4e", 0, 0, 0.371]]}}, "values": {"volume_Å3_per_atom": 16.3, "density_g_per_cm3": 10.11, "formation_energy_eV_per_atom": -0.712, "band_gap_eV": 0.0, "magnetic_order": "ferromagnetic", "net_spin_moment_μB_per_formula_unit": 2.29, "largest_atomic_spin_moment_μB": 2.21}, "measured": ["Measured at an unlisted temperature: a = 4.130 Å and c = 9.600 Å (Burlet et al., Journal of Magnetism and Magnetic Materials 108, 202, 1992; COD 1539916). The relaxed volume is 0.4% smaller. In the measured cell, the relaxed fractional coordinates put every atom within 0.01 Å of its measured place."], "notes_on_the_results": {"notes": ["Relaxed URu₂Si₂: space group I4/mmm, 5 atoms in the primitive cell, 16.30 Å³ per atom, 10.11 g/cm³", "Neighbours: U has 8 Ru at 3.15 Å and 8 Si at 3.18 Å [2 more Si at 3.51 Å]. Ru has 4 Si at 2.37 Å, 4 Ru at 2.93 Å and 4 U at 3.15 Å. Si has 4 Ru at 2.37 Å, 1 Si at 2.46 Å and 4 U at 3.18 Å [1 more U at 3.51 Å].", "Formation energy: −0.712 eV per atom, from α-U (space group Cmcm), hcp Ru (space group P6_3/mmc) and Si (space group Fd-3m).", "Magnetism: ferromagnetic, with a net moment of 2.29 μB per formula unit (μ₀M = 0.328 T). The moments within atomic spheres, whose radii are about 0.4 of each atom's shortest bond and so grow with it, are U 2.21, Ru −0.10 μB.", "This is the lowest state found from five collinear starts. On the structure to which parallel spins first relaxed, rougher runs with fewer k-points give the states these energies in meV per U, by the share of U–U pairs that are opposed: half at 4.14 Å and half at 5.57 Å, −60; parallel, 0; all at 4.14 Å and half at 5.57 Å, +5.6; none at 4.14 Å and all at 5.57 Å, +109. With the full k-points, the best other state lies 15.0 meV per U higher. Relaxing this state failed or led to another, so its structure is not its own minimum. The list leaves out the state without moments, which lies at +483.", "Parallel spins gain 79 meV per U by a distortion that changes the crystal's symmetry, to which an opposed order led. Much of that gain may come from another filling of the f orbitals, and not from the atoms' moves.", "That distortion shifts atoms by up to 0.02 Å, which is averaged out in the structure above.", "Another order, which lay 5.6 meV per U above parallel spins in the rougher runs, has no final run on this state's structure. So their lead may be smaller, and none is counted.", "The list is from before parallel spins gained 79 meV per U, so its differences hold much of that gain, and aren't couplings of the spins.", "Band gap (SCAN): none, so it is a metal. The density of states at the Fermi level, averaged over about 0.1 eV, is 0.50 per eV per atom. Its spin polarisation is 7%, in favour of the majority spin. Spin–orbit coupling, which is left out, splits the 5f bands of uranium, and DFT can miss strong correlation in them, so the real states at the Fermi level may be quite different."], "on_the_method": {"caveats": ["Another order, which lay 5.6 meV per U above parallel spins in the rougher runs, has no final run on this state's structure. So their lead may be smaller, and none is counted."]}}, "run_times": {"this_calculation": ["VASP, SCAN single point, 6 runs: from 75 s (5 atoms, 288 k-points, light settings) to 76 min (10 atoms, 144 k-points, spin-polarised, light settings) on 4 vCPUs (Intel Xeon), summing to 3.0 h.", "VASP, SCAN single point, 6 runs (spin-polarised): from 29 min (5 atoms, 600 k-points) to 5.2 h (10 atoms, 288 k-points) on 16 vCPUs, summing to 13 h.", "The learned potential PET-OMat, finite-difference Hessian to precondition DFT's relaxation, 5 runs: from 7 s (5 atoms) to 11 s (10 atoms) on 4 vCPUs, summing to 47 s.", "VASP, SCAN relaxation, 3 runs (spin-polarised): from 22 min (5 atoms, 245 k-points, 4 steps) to 84 min (10 atoms, 120 k-points, 3 steps) on 16 vCPUs (AMD EPYC), summing to 2.7 h.", "VASP, SCAN relaxation, 2 runs (10 atoms, 288 k-points, spin-polarised, 3 steps): 65 to 98 min each on 32 vCPUs (AMD EPYC).", "VASP, SCAN single point with band energies, 2 runs (10 atoms, 288 k-points, bands at 232 k-points, spin-polarised): 3.3 to 3.4 h each on 16 vCPUs (AMD EPYC).", "Together these used 453 vCPU-hours."]}}